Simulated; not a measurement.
{"material": "amorphous SnO₂ on Si", "family": "amorphous insulators on silicon, germanium and other cubic channels", "design": {"channel": "Si", "host": "Sn", "guest": null, "share": 0.5, "nitrogen": 0}, "what": "one periodic stack of amorphous SnO₂ and Si(001), with two interfaces", "formula": "Sn40O96Si88", "method": "A stack is periodic, with two abrupt interfaces on Si(001), and has no native oxide, interlayer, hydrogen or fixed charge. The insulator has just enough extra anions to take the electrons of the faces' cut bonds. The insulator was melted and quenched between the faces by the learned potential PET-MAD, with every mass set to 25 u, under restraints that keep the channel whole, its back bonds free of anions, the anions apart and the film unpolarised. Then r²SCAN relaxed it for up to about eight steps at one k-point, with the channel's inner planes held, and lined up the two sides by the potentials at their atoms. The insulator's edges are medians over 6 cells of the glass alone, which PET-MAD quenched and r²SCAN relaxed. They are from PBE0 with 1/ε∞ of exact exchange, in one snapshot of PET-MAD's zero-point and 300 K vibrations. The channel's edges are HSE06's at r²SCAN's lattice, with the valence edge raised as spin–orbit coupling raises r²SCAN's. The code is our DFT code, but for the channel's lattice and spin–orbit shift and the glass's ε∞, which are VASP's.", "check_against_measurements": {"summary": "This method failed its check, against internal photoemission from one group on 12 channels and photoemission from seven groups on silicon. Between channels, a change in the insulator's conduction edge over the channel's valence edge was 0.68 eV off (root mean square), where 0.5 was allowed and predicting no change gives 0.70. A change of insulator was 0.69 eV off for electrons, against 0.64, and 0.87 for holes, against 0.92. Without silica, both were about twice as far off as predicting no change. Against internal photoemission, the conduction edges of insulators other than silica lay 0.5 eV too low on silicon, on average, and 0.5 eV too high on germanium. Barriers for holes were 0.7 eV too high on average, and Al₂O₃'s and HfO₂'s on silicon 0.9 to 2.3 eV too high. Nine of the alloy channels weren't compared, SiGe among them. The channel's gap, which the barrier for electrons subtracts, is unchecked, as are the density, the permittivity and the bonds.", "properties": {}}, "caveats": ["The potential feels no long-range field, and it sets where the ions near the interface end up, and so the interface's dipole. Melting eight pairs again in r²SCAN moved their mean barriers by up to 0.7 eV, and the standard errors leave that out.", "A stack has a gap if r²SCAN gives it over 0.3 eV at its one k-point. The others are averaged in, and the mean is unsound if they are the majority.", "By our own rule, a cell is partly crystallised if its cations' strongest Bragg peak is over half a perfect crystal's. Glassy ones have 0.15 to 0.4 of it, and some lie between.", "The hybrid's gaps of these glasses can miss those of real films by about 2 eV either way. Silica's is 9.9 eV against a measured 8.9 (Afanas'ev and Stesmans, 2000)."], "this_stack": {"electron_barrier_ev": null, "hole_barrier_ev": null, "r2scan_gap_at_one_k_point_ev": 0.25}, "mean_of_all_stacks": {"electron_barrier_ev": null, "hole_barrier_ev": null, "percent_with_a_gap": 20.0}, "partly_crystallised": false, "strongest_bragg_peak_of_the_cations": 0.253, "mean_atom_of_the_channel_faces": {"bonds_to_insulator_anions": 2.125, "bonds_to_insulator_cations": 0.0, "bonds_along_the_face": 0.0, "share_with_under_four_bonds": 0.0}, "largest_force_left_ev_angstrom": 0.412, "quench_ps": 14.4, "structure_from_learned_potential": {"lattice_angstrom": [[10.88, 0.0, 0.0], [0.0, 10.88, 0.0], [0.0, 0.0, 31.915]], "sites_fractional": [["Si", 0.9792, 0.9739, 0.4322], ["Si", 0.2667, 0.2756, 0.4279], ["Si", 0.9735, 0.4927, 0.4249], ["Si", 0.2719, 0.7689, 0.4324], ["Si", 0.4808, 0.9781, 0.4257], ["Si", 0.8035, 0.2701, 0.4381], ["Si", 0.4886, 0.4676, 0.4291], ["Si", 0.762, 0.7782, 0.4271], ["Si", 0.122, 0.3797, 0.3849], ["Si", 0.3718, 0.1272, 0.3858], ["Si", 0.1244, 0.8717, 0.3877], ["Si", 0.3788, 0.6218, 0.388], ["Si", 0.6279, 0.3681, 0.3833], ["Si", 0.8771, 0.1245, 0.387], ["Si", 0.6251, 0.8798, 0.382], ["Si", 0.8717, 0.6369, 0.3835], ["Si", 0.0011, 0.249, 0.3423], ["Si", 0.2468, 0.9999, 0.3431], ["Si", 0.003, 0.7529, 0.3415], ["Si", 0.2508, 0.5032, 0.3426], ["Si", 0.4998, 0.2477, 0.3416], ["Si", 0.7516, 0.0056, 0.3414], ["Si", 0.4998, 0.747, 0.3422], ["Si", 0.7481, 0.5022, 0.3419], ["Si", 0.125, 0.125, 0.2983], ["Si", 0.375, 0.375, 0.2983], ["Si", 0.125, 0.625, 0.2983], ["Si", 0.375, 0.875, 0.2983], ["Si", 0.625, 0.125, 0.2983], ["Si", 0.875, 0.375, 0.2983], ["Si", 0.625, 0.625, 0.2983], ["Si", 0.875, 0.875, 0.2983], ["Si", 0.0, 0.0, 0.2557], ["Si", 0.25, 0.25, 0.2557], ["Si", 0.0, 0.5, 0.2557], ["Si", 0.25, 0.75, 0.2557], ["Si", 0.5, 0.0, 0.2557], ["Si", 0.75, 0.25, 0.2557], ["Si", 0.5, 0.5, 0.2557], ["Si", 0.75, 0.75, 0.2557], ["Si", 0.125, 0.375, 0.2131], ["Si", 0.375, 0.125, 0.2131], ["Si", 0.125, 0.875, 0.2131], ["Si", 0.375, 0.625, 0.2131], ["Si", 0.625, 0.375, 0.2131], ["Si", 0.875, 0.125, 0.2131], ["Si", 0.625, 0.875, 0.2131], ["Si", 0.875, 0.625, 0.2131], ["Si", 0.0, 0.25, 0.1704], ["Si", 0.25, 0.0, 0.1704], ["Si", 0.0, 0.75, 0.1704], ["Si", 0.25, 0.5, 0.1704], ["Si", 0.5, 0.25, 0.1704], ["Si", 0.75, 0.0, 0.1704], ["Si", 0.5, 0.75, 0.1704], ["Si", 0.75, 0.5, 0.1704], ["Si", 0.125, 0.125, 0.1278], ["Si", 0.375, 0.375, 0.1278], ["Si", 0.125, 0.625, 0.1278], ["Si", 0.375, 0.875, 0.1278], ["Si", 0.625, 0.125, 0.1278], ["Si", 0.875, 0.375, 0.1278], ["Si", 0.625, 0.625, 0.1278], ["Si", 0.875, 0.875, 0.1278], ["Si", 0.9975, 0.9993, 0.085], ["Si", 0.2551, 0.2492, 0.0856], ["Si", 0.0055, 0.4909, 0.0869], ["Si", 0.2548, 0.7515, 0.0833], ["Si", 0.5006, 0.9965, 0.0843], ["Si", 0.7485, 0.2555, 0.0841], ["Si", 0.4975, 0.5015, 0.0829], ["Si", 0.7545, 0.7492, 0.0856], ["Si", 0.1328, 0.3736, 0.0429], ["Si", 0.3788, 0.1267, 0.0421], ["Si", 0.1242, 0.8759, 0.0423], ["Si", 0.3782, 0.6288, 0.0373], ["Si", 0.6241, 0.3795, 0.0392], ["Si", 0.8738, 0.1271, 0.0428], ["Si", 0.6428, 0.8857, 0.0438], ["Si", 0.883, 0.6167, 0.0466], ["Si", 0.0178, 0.2376, 0.0013], ["Si", 0.2235, 0.0289, 0.0024], ["Si", 0.0234, 0.7185, 0.0044], ["Si", 0.2315, 0.5153, 0.9969], ["Si", 0.525, 0.2252, 0.9975], ["Si", 0.7395, 0.0221, 0.996], ["Si", 0.5057, 0.694, 0.9789], ["Si", 0.7306, 0.5387, 0.0019], ["O", 0.7833, 0.2443, 0.8938], ["O", 0.6744, 0.9047, 0.7817], ["O", 0.8929, 0.9923, 0.7118], ["O", 0.8985, 0.4882, 0.7859], ["O", 0.9987, 0.7494, 0.7389], ["O", 0.9234, 0.1538, 0.5525], ["O", 0.9723, 0.7101, 0.8819], ["Sn", 0.0679, 0.1823, 0.5054], ["O", 0.455, 0.1816, 0.7743], ["O", 0.4875, 0.9747, 0.7018], ["O", 0.2357, 0.2379, 0.9045], ["Sn", 0.4269, 0.8301, 0.8936], ["Sn", 0.5891, 0.6435, 0.5108], ["O", 0.2868, 0.7185, 0.8837], ["O", 0.8167, 0.9489, 0.868], ["O", 0.6591, 0.4026, 0.647], ["Sn", 0.175, 0.8061, 0.6417], ["O", 0.1509, 0.3803, 0.7909], ["O", 0.8133, 0.9801, 0.9553], ["Sn", 0.2584, 0.5296, 0.8067], ["O", 0.9108, 0.2385, 0.4762], ["Sn", 0.5401, 0.9643, 0.5274], ["Sn", 0.4597, 0.6156, 0.604], ["O", 0.0246, 0.1266, 0.6423], ["O", 0.1059, 0.63, 0.822], ["O", 0.9041, 0.3661, 0.6254], ["Sn", 0.9344, 0.6692, 0.6783], ["O", 0.5458, 0.5081, 0.474], ["Sn", 0.1782, 0.0625, 0.9112], ["Sn", 0.805, 0.321, 0.6788], ["O", 0.9859, 0.8409, 0.6465], ["O", 0.5249, 0.4595, 0.7108], ["O", 0.3872, 0.9287, 0.787], ["O", 0.3752, 0.3737, 0.4398], ["O", 0.6698, 0.2946, 0.5743], ["O", 0.8352, 0.4255, 0.5388], ["Sn", 0.6368, 0.2851, 0.8583], ["Sn", 0.3773, 0.364, 0.9114], ["Sn", 0.4083, 0.0675, 0.8289], ["Sn", 0.1355, 0.2977, 0.8514], ["Sn", 0.8857, 0.8483, 0.9183], ["O", 0.3801, 0.4126, 0.7781], ["O", 0.8178, 0.5148, 0.6981], ["O", 0.2774, 0.4327, 0.8611], ["O", 0.1694, 0.1452, 0.5604], ["Sn", 0.5159, 0.8654, 0.7498], ["O", 0.6773, 0.7262, 0.4647], ["Sn", 0.6491, 0.6099, 0.6984], ["Sn", 0.9973, 0.1084, 0.7464], ["O", 0.2456, 0.1693, 0.8194], ["Sn", 0.9244, 0.5855, 0.8365], ["O", 0.5431, 0.7029, 0.8594], ["O", 0.3432, 0.2522, 0.7019], ["O", 0.2789, 0.4533, 0.9546], ["O", 0.8313, 0.6249, 0.622], ["O", 0.8667, 0.676, 0.5358], ["Sn", 0.4704, 0.3518, 0.6621], ["Sn", 0.7742, 0.2356, 0.5251], ["Sn", 0.6356, 0.5873, 0.901], ["O", 0.3221, 0.7361, 0.6089], ["O", 0.6314, 0.1229, 0.9863], ["O", 0.6835, 0.0731, 0.5463], ["O", 0.8467, 0.4113, 0.4292], ["O", 0.0349, 0.1504, 0.8783], ["O", 0.5438, 0.0215, 0.4696], ["Sn", 0.9927, 0.5315, 0.5306], ["O", 0.179, 0.114, 0.7352], ["Sn", 0.3249, 0.0524, 0.6934], ["O", 0.006, 0.4223, 0.8724], ["O", 0.1262, 0.6205, 0.9868], ["O", 0.1387, 0.8812, 0.8089], ["Sn", 0.8885, 0.0986, 0.8431], ["O", 0.274, 0.9833, 0.9573], ["Sn", 0.8743, 0.3897, 0.9155], ["O", 0.3947, 0.4528, 0.6195], ["O", 0.2112, 0.2242, 0.4712], ["Sn", 0.133, 0.7855, 0.8615], ["Sn", 0.7556, 0.4579, 0.5948], ["Sn", 0.2752, 0.2589, 0.7639], ["O", 0.7807, 0.7549, 0.7045], ["O", 0.0697, 0.354, 0.5452], ["O", 0.7291, 0.7538, 0.9028], ["O", 0.2296, 0.8737, 0.7045], ["O", 0.2987, 0.6637, 0.7676], ["O", 0.5747, 0.6755, 0.6471], ["Sn", 0.8285, 0.3268, 0.7793], ["Sn", 0.8448, 0.8441, 0.7579], ["O", 0.6313, 0.5779, 0.5698], ["O", 0.6876, 0.256, 0.4707], ["O", 0.4198, 0.6446, 0.5408], ["O", 0.3809, 0.8718, 0.4384], ["O", 0.476, 0.2054, 0.8648], ["O", 0.7432, 0.183, 0.8156], ["Sn", 0.2815, 0.0098, 0.5761], ["O", 0.5482, 0.4233, 0.8887], ["O", 0.541, 0.9462, 0.8602], ["O", 0.3585, 0.9012, 0.5307], ["O", 0.4665, 0.057, 0.5769], ["O", 0.0437, 0.0219, 0.4749], ["O", 0.9243, 0.9908, 0.7899], ["O", 0.1151, 0.129, 0.9829], ["O", 0.4652, 0.2695, 0.9547], ["O", 0.225, 0.7269, 0.478], ["O", 0.7649, 0.1487, 0.648], ["Sn", 0.6826, 0.8305, 0.8437], ["O", 0.9615, 0.3167, 0.963], ["O", 0.7603, 0.4987, 0.9521], ["O", 0.9319, 0.7579, 0.9682], ["O", 0.5584, 0.6927, 0.7443], ["O", 0.8182, 0.7328, 0.8112], ["O", 0.0261, 0.5292, 0.4703], ["O", 0.7842, 0.5071, 0.8725], ["O", 0.6533, 0.3971, 0.8065], ["Sn", 0.7815, 0.7615, 0.5814], ["O", 0.4961, 0.5901, 0.9422], ["Sn", 0.6238, 0.1349, 0.6046], ["Sn", 0.5419, 0.3441, 0.7609], ["Sn", 0.8901, 0.0012, 0.6482], ["O", 0.4969, 0.1802, 0.6465], ["O", 0.1564, 0.8691, 0.5773], ["O", 0.8675, 0.8759, 0.444], ["Sn", 0.0247, 0.246, 0.5951], ["O", 0.4862, 0.8228, 0.9533], ["O", 0.9777, 0.219, 0.8014], ["O", 0.0651, 0.9151, 0.9037], ["O", 0.1327, 0.6111, 0.5577], ["O", 0.6246, 0.8055, 0.545], ["O", 0.1115, 0.6452, 0.6662], ["O", 0.7007, 0.2894, 0.7325], ["O", 0.2614, 0.9933, 0.6383], ["Sn", 0.1727, 0.7887, 0.7574], ["O", 0.6472, 0.6669, 0.9967], ["Sn", 0.2515, 0.7379, 0.5405], ["O", 0.3083, 0.976, 0.875], ["O", 0.9303, 0.2694, 0.7234], ["O", 0.7623, 0.92, 0.6121]]}, "structure_after_r2scan": {"lattice_angstrom": [[10.88, 0.0, 0.0], [0.0, 10.88, 0.0], [0.0, 0.0, 31.915]], "sites_fractional": [["Si", 0.9806, 0.965, 0.4308], ["Si", 0.2691, 0.2715, 0.4287], ["Si", 0.9648, 0.4822, 0.4205], ["Si", 0.2682, 0.7631, 0.4319], ["Si", 0.4769, 0.9737, 0.4266], ["Si", 0.8331, 0.2534, 0.4393], ["Si", 0.4869, 0.4682, 0.4314], ["Si", 0.7578, 0.7774, 0.4251], ["Si", 0.1236, 0.3752, 0.3852], ["Si", 0.3718, 0.1249, 0.3867], ["Si", 0.1256, 0.8665, 0.3861], ["Si", 0.3794, 0.6181, 0.3873], ["Si", 0.6133, 0.3853, 0.3794], ["Si", 0.8808, 0.1163, 0.3849], ["Si", 0.6217, 0.881, 0.3818], ["Si", 0.8686, 0.636, 0.3828], ["Si", 0.0021, 0.2474, 0.342], ["Si", 0.2473, 0.9992, 0.3428], ["Si", 0.0009, 0.7506, 0.3407], ["Si", 0.25, 0.5002, 0.3424], ["Si", 0.4971, 0.2443, 0.3415], ["Si", 0.749, 0.0029, 0.3408], ["Si", 0.4991, 0.7465, 0.3419], ["Si", 0.7497, 0.5044, 0.3406], ["Si", 0.125, 0.125, 0.2983], ["Si", 0.375, 0.375, 0.2983], ["Si", 0.125, 0.625, 0.2983], ["Si", 0.375, 0.875, 0.2983], ["Si", 0.625, 0.125, 0.2983], ["Si", 0.875, 0.375, 0.2983], ["Si", 0.625, 0.625, 0.2983], ["Si", 0.875, 0.875, 0.2983], ["Si", 0.0, 0.0, 0.2557], ["Si", 0.25, 0.25, 0.2557], ["Si", 0.0, 0.5, 0.2557], ["Si", 0.25, 0.75, 0.2557], ["Si", 0.5, 0.0, 0.2557], ["Si", 0.75, 0.25, 0.2557], ["Si", 0.5, 0.5, 0.2557], ["Si", 0.75, 0.75, 0.2557], ["Si", 0.125, 0.375, 0.2131], ["Si", 0.375, 0.125, 0.2131], ["Si", 0.125, 0.875, 0.2131], ["Si", 0.375, 0.625, 0.2131], ["Si", 0.625, 0.375, 0.2131], ["Si", 0.875, 0.125, 0.2131], ["Si", 0.625, 0.875, 0.2131], ["Si", 0.875, 0.625, 0.2131], ["Si", 0.0, 0.25, 0.1704], ["Si", 0.25, 0.0, 0.1704], ["Si", 0.0, 0.75, 0.1704], ["Si", 0.25, 0.5, 0.1704], ["Si", 0.5, 0.25, 0.1704], ["Si", 0.75, 0.0, 0.1704], ["Si", 0.5, 0.75, 0.1704], ["Si", 0.75, 0.5, 0.1704], ["Si", 0.125, 0.125, 0.1278], ["Si", 0.375, 0.375, 0.1278], ["Si", 0.125, 0.625, 0.1278], ["Si", 0.375, 0.875, 0.1278], ["Si", 0.625, 0.125, 0.1278], ["Si", 0.875, 0.375, 0.1278], ["Si", 0.625, 0.625, 0.1278], ["Si", 0.875, 0.875, 0.1278], ["Si", 0.997, 0.9993, 0.0851], ["Si", 0.2544, 0.2493, 0.0852], ["Si", 0.0043, 0.491, 0.0868], ["Si", 0.2527, 0.7521, 0.0832], ["Si", 0.498, 0.997, 0.0837], ["Si", 0.7468, 0.2562, 0.084], ["Si", 0.4964, 0.5016, 0.0828], ["Si", 0.7559, 0.7464, 0.0858], ["Si", 0.1297, 0.3725, 0.0426], ["Si", 0.3763, 0.1264, 0.0408], ["Si", 0.121, 0.8748, 0.0419], ["Si", 0.3735, 0.6266, 0.0376], ["Si", 0.6214, 0.379, 0.0386], ["Si", 0.8713, 0.1266, 0.0432], ["Si", 0.6499, 0.8899, 0.0456], ["Si", 0.8815, 0.6155, 0.0461], ["Si", 0.0139, 0.2369, 0.0015], ["Si", 0.2197, 0.0272, 0.0021], ["Si", 0.0211, 0.7171, 0.004], ["Si", 0.2277, 0.5137, 0.997], ["Si", 0.5221, 0.2253, 0.9967], ["Si", 0.738, 0.024, 0.9953], ["Si", 0.4976, 0.6891, 0.9792], ["Si", 0.7254, 0.541, 0.0022], ["O", 0.7697, 0.2455, 0.8966], ["O", 0.662, 0.8925, 0.7809], ["O", 0.88, 0.9843, 0.713], ["O", 0.8878, 0.4815, 0.7854], ["O", 0.9818, 0.7391, 0.7379], ["O", 0.918, 0.1421, 0.5464], ["O", 0.9637, 0.7053, 0.8809], ["Sn", 0.0748, 0.1709, 0.5042], ["O", 0.4463, 0.1733, 0.7731], ["O", 0.4756, 0.9557, 0.7013], ["O", 0.2279, 0.2334, 0.9038], ["Sn", 0.4182, 0.8283, 0.893], ["Sn", 0.6294, 0.626, 0.5117], ["O", 0.2792, 0.7168, 0.8821], ["O", 0.8075, 0.9425, 0.8683], ["O", 0.6489, 0.3974, 0.6471], ["Sn", 0.1587, 0.7986, 0.641], ["O", 0.1427, 0.3756, 0.7899], ["O", 0.8102, 0.9774, 0.955], ["Sn", 0.2511, 0.5237, 0.8058], ["O", 0.9534, 0.2552, 0.4688], ["Sn", 0.5312, 0.937, 0.5278], ["Sn", 0.441, 0.597, 0.5995], ["O", 0.0079, 0.1142, 0.6381], ["O", 0.0967, 0.6223, 0.8214], ["O", 0.8959, 0.3589, 0.6241], ["Sn", 0.9111, 0.6646, 0.6719], ["O", 0.555, 0.5031, 0.4741], ["Sn", 0.1701, 0.058, 0.9108], ["Sn", 0.7983, 0.3205, 0.6793], ["O", 0.9661, 0.8408, 0.6458], ["O", 0.5145, 0.4477, 0.7099], ["O", 0.3817, 0.917, 0.7893], ["O", 0.3761, 0.372, 0.4407], ["O", 0.6615, 0.2637, 0.5794], ["O", 0.8237, 0.3893, 0.5397], ["Sn", 0.6281, 0.2815, 0.859], ["Sn", 0.368, 0.36, 0.9109], ["Sn", 0.4006, 0.0632, 0.8278], ["Sn", 0.1267, 0.2922, 0.8501], ["Sn", 0.8785, 0.8424, 0.9179], ["O", 0.3722, 0.405, 0.7787], ["O", 0.8047, 0.5115, 0.6956], ["O", 0.2672, 0.4291, 0.8609], ["O", 0.1621, 0.1327, 0.5598], ["Sn", 0.5016, 0.8496, 0.7497], ["O", 0.6659, 0.7293, 0.4609], ["Sn", 0.6307, 0.6003, 0.6953], ["Sn", 0.9906, 0.1002, 0.7461], ["O", 0.2379, 0.1648, 0.8183], ["Sn", 0.9149, 0.5796, 0.8357], ["O", 0.5345, 0.698, 0.8596], ["O", 0.3337, 0.2493, 0.7007], ["O", 0.2724, 0.4505, 0.9545], ["O", 0.8248, 0.617, 0.6139], ["O", 0.815, 0.6213, 0.5255], ["Sn", 0.4625, 0.3394, 0.6602], ["Sn", 0.7518, 0.2078, 0.5285], ["Sn", 0.6273, 0.5829, 0.901], ["O", 0.2967, 0.7126, 0.609], ["O", 0.6294, 0.1232, 0.9853], ["O", 0.6748, 0.0468, 0.5453], ["O", 0.8382, 0.3947, 0.4215], ["O", 0.0269, 0.1448, 0.8782], ["O", 0.5338, 0.0125, 0.4716], ["Sn", 0.9719, 0.5018, 0.5254], ["O", 0.1721, 0.1067, 0.7332], ["Sn", 0.323, 0.0487, 0.6902], ["O", 0.9956, 0.4155, 0.8717], ["O", 0.1249, 0.6209, 0.9863], ["O", 0.1286, 0.8739, 0.8069], ["Sn", 0.8838, 0.0883, 0.8423], ["O", 0.2666, 0.9799, 0.9567], ["Sn", 0.8664, 0.3877, 0.9161], ["O", 0.377, 0.4363, 0.6192], ["O", 0.2234, 0.2121, 0.4722], ["Sn", 0.1237, 0.7799, 0.8597], ["Sn", 0.7416, 0.4478, 0.594], ["Sn", 0.2657, 0.2523, 0.7621], ["O", 0.7628, 0.7474, 0.702], ["O", 0.0671, 0.3442, 0.5453], ["O", 0.7207, 0.7489, 0.9031], ["O", 0.2137, 0.8611, 0.7023], ["O", 0.2839, 0.6565, 0.7653], ["O", 0.5463, 0.6579, 0.6455], ["Sn", 0.821, 0.3187, 0.7796], ["Sn", 0.8311, 0.8353, 0.756], ["O", 0.5991, 0.5309, 0.5668], ["O", 0.7134, 0.2279, 0.4687], ["O", 0.3955, 0.6283, 0.5394], ["O", 0.3753, 0.8669, 0.4367], ["O", 0.4675, 0.2008, 0.864], ["O", 0.7372, 0.1772, 0.8178], ["Sn", 0.2737, 0.9949, 0.5749], ["O", 0.5361, 0.4219, 0.8872], ["O", 0.5351, 0.9424, 0.861], ["O", 0.3463, 0.8864, 0.5293], ["O", 0.4591, 0.0349, 0.5772], ["O", 0.0442, 0.0126, 0.4733], ["O", 0.9133, 0.9823, 0.7898], ["O", 0.1104, 0.1272, 0.9834], ["O", 0.4625, 0.2676, 0.9534], ["O", 0.2134, 0.7209, 0.476], ["O", 0.7553, 0.1562, 0.6545], ["Sn", 0.674, 0.8247, 0.8434], ["O", 0.9562, 0.3147, 0.9631], ["O", 0.7542, 0.5011, 0.9524], ["O", 0.9286, 0.7538, 0.9675], ["O", 0.5475, 0.6777, 0.744], ["O", 0.808, 0.7257, 0.811], ["O", 0.0127, 0.518, 0.4665], ["O", 0.7753, 0.5031, 0.8724], ["O", 0.6439, 0.3897, 0.8069], ["Sn", 0.8338, 0.7753, 0.5689], ["O", 0.4931, 0.5818, 0.9438], ["Sn", 0.6167, 0.0993, 0.6098], ["Sn", 0.5335, 0.3371, 0.7606], ["Sn", 0.8657, 0.9997, 0.6504], ["O", 0.4839, 0.1623, 0.6481], ["O", 0.1446, 0.8579, 0.5758], ["O", 0.8665, 0.8714, 0.4424], ["Sn", 0.0066, 0.2348, 0.5925], ["O", 0.475, 0.8167, 0.9532], ["O", 0.9709, 0.2127, 0.8022], ["O", 0.0573, 0.9101, 0.9023], ["O", 0.0818, 0.6212, 0.5519], ["O", 0.6218, 0.7854, 0.5452], ["O", 0.0878, 0.6381, 0.6629], ["O", 0.694, 0.287, 0.7334], ["O", 0.2525, 0.9829, 0.6368], ["Sn", 0.1549, 0.7795, 0.7548], ["O", 0.6405, 0.6694, 0.9978], ["Sn", 0.2346, 0.7208, 0.5397], ["O", 0.3001, 0.9739, 0.8743], ["O", 0.9229, 0.2645, 0.7241], ["O", 0.7129, 0.9451, 0.6226]]}, "definitions": "The barrier for holes is the channel's valence edge less the insulator's, and that for electrons is the insulator's conduction edge less the channel's. By our own rule, the glass's valence edge passes over one filled level for every 20 anions, which in oxides usually puts it 0.2 to 0.7 eV under the highest, and with nitrogen can put it further. Its conduction edge passes over up to as many empty levels that are spread over fewer than ten atoms.", "notes_on_the_results": {"why_null": "Most of this design's stacks have no gap, so charge can cross their interfaces and pin the line-up. The mean barriers are left null, as are those of each stack with no gap."}, "run_times": ["r²SCAN and HSE06 on the channel's crystal in our DFT code (8 atoms): 26 s on 16 vCPUs (Intel Xeon).", "melt, quench and vibrations of the glass with PET-MAD, 6 runs (111 atoms): 838 to 2,584 s each on 4 vCPUs (AMD EPYC, Intel Xeon).", "r²SCAN relaxation of the glass in our DFT code, 6 runs (111 atoms): 96 to 337 s each on 16 vCPUs (AMD EPYC).", "levels of the glass in our DFT code, once with HSE06 and twice with dielectric-dependent PBE0, 6 runs (111 atoms): 281 to 1,157 s each on 16 vCPUs (AMD EPYC, Intel Xeon).", "melt and quench of the insulator on the channel with PET-MAD, 10 runs (224 atoms): 994 to 1,898 s each on 16 vCPUs (AMD EPYC, Intel Xeon).", "r²SCAN relaxation of the stack in our DFT code, 10 runs (224 atoms): 106 to 267 s each on 16 vCPUs (AMD EPYC, Intel Xeon)."]}